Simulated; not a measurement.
{"material": "amorphous SiO₂/largely crystalline HfO₂ with an oxide layer of 75% Yb and 25% Ba", "family": "dipole layers between amorphous silica and largely crystalline hafnia", "design": {"dopant": "Ba", "codopant": "Yb", "share": 75}, "added_cations_1e14_per_cm2": {"Ba": 1.81, "Yb": 5.44}, "method": "Learned potentials made this structure. NEP89 quenched the two films, and PET-MAD relaxed them, and then, with every mass set to 25 u, melted the middle of the stack at 5000 K, held it at 3200 K for 4.5 ps, cooled it to 1400 K in 9 ps and then to 100 K, and relaxed it. r²SCAN in VASP at 420 eV (PAW, Γ point, dipole correction) then relaxed it for up to 12 steps, towards 0.12 eV/Å. Atoms tagged 0 stayed where the potentials put them, and those tagged 2 moved as one body. A threshold shift is the vacuum step of a blank, which is the same stack with a layer of HfO₂, less this stack's. The learned potential is poor for open 4f shells, so it melted Lu in place of Yb, and only the DFT relaxation tells the two apart. There Yb is trivalent, with its 4f electrons held in the core, so their levels are left out of the gap. Our DFT code has no PAW file of Eu, Gd or Yb with 4f in the core, so VASP calculated these cells. The undoped ones are our DFT code's.", "check_against_measurements": "This method missed its check: for six elements, differences between mean shifts were 0.32 V off, where 0.25 was allowed and predicting no change gives 0.44. That supports a large change's direction, and not its size. The other quantities are unchecked. No measured shift was compared for Ba. No measured shift was compared for Yb.", "limits": "There is no silicon channel, gate metal or fixed charge, and the layer was put at the interface by hand. The potentials have no explicit long-range electrostatics. PET-MAD's energies favour large dipoles more than r²SCAN's do, so it probably exaggerates differences between layers. The slab's free faces can set its gap. The melt's height is fixed by an assumed volume for each oxide, which the added thickness mostly repeats.", "note": "This is one small glass. Its step scatters from glass to glass by 0.6 to 1.2 V, depending on the layer, so only the mean of many is a prediction. A state's shares are of its weight inside VASP's PAW spheres, and another division would give other shares.", "zero_of_the_shifts": "The blank only adds HfO₂ to HfO₂, which should shift nothing, yet its vacuum step lies 0.26 ± 0.05 V from that of the stack with no layer, for an unknown cause. So the zero of these shifts is unsure by about that much, and those from the blank were mostly more negative than the measured ones.", "threshold_shift_of_all_cells_V": {"mean": -0.688, "standard_error": 0.084, "cells": 128, "mean_from_the_stack_with_no_layer": -0.423}, "r2SCAN": {"vacuum_step_hafnia_less_silica_eV": -0.601, "slab_gap_eV": 4.061, "highest_filled_state_shares": {"O": 0.95, "Si": 0.0, "Hf": 0.05, "Yb": 0.0, "Ba": 0.0}, "lowest_empty_state_shares": {"O": 0.58, "Si": 0.38, "Hf": 0.01, "Yb": 0.02, "Ba": 0.0}, "threshold_shift_V": -0.675, "largest_force_left_eV_per_angstrom": 0.098, "dopants": {"Ba": {"effective_coordination_number": 5.04, "oxygen_bond_angstrom": 2.687, "share_of_its_oxygens_on_Si": 0.67, "share_of_its_oxygens_on_Hf": 0.5}, "Yb": {"effective_coordination_number": 5.07, "oxygen_bond_angstrom": 2.182, "share_of_its_oxygens_on_Si": 0.5, "share_of_its_oxygens_on_Hf": 0.62}}, "Si_O_Si_bridges": 38, "oxygens_on_one_Si": 20, "O_O_bonds": 0}, "structure_from_the_learned_potentials": {"cell_angstrom": [10.5, 10.5, 29.0], "elements": "O O O O O O Si O Si Si Si O O O O O Si Si Si O O O O O O Si Si Si O O O Si O O O O Si O O O O Si O O O O Si Si O O Si Si O O Si O O O O O Si Si Si Si O O O Si O O O Si O O Hf O O Hf Hf Hf O O O Hf O O O O Hf O O O Hf O O Hf O O O O Hf O Hf O O Hf O O O O O O Hf Hf Hf O Hf Hf O O O Hf Hf O Hf O O O Hf O Hf O O O O O O O O Hf Hf O O Hf O Yb O Yb O O O Ba Ba O Yb O O Yb Yb O O O Yb", "tags": "0100011001001011101011011001110111101000011011110111000011000001101010102222111211211221221221212221112212222111221111111222111212112121212222111111111111111111111", "positions_angstrom": [[2.609, 7.785, 8.09], [8.222, 1.722, 10.033], [5.663, 5.964, 8.307], [4.306, 8.141, 6.142], [8.296, 1.01, 5.979], [7.746, 7.02, 9.551], [8.719, 8.46, 12.919], [8.242, 5.737, 7.302], [5.286, 4.387, 8.241], [0.247, 7.49, 14.809], [10.488, 8.053, 6.256], [6.395, 3.799, 7.232], [1.552, 4.7, 9.832], [2.153, 3.563, 5.522], [5.189, 3.489, 9.642], [1.524, 9.846, 9.205], [1.275, 5.882, 10.956], [8.825, 5.439, 5.816], [1.292, 8.251, 8.9], [3.838, 4.085, 7.579], [5.569, 0.734, 10.421], [1.174, 7.393, 10.267], [0.274, 1.742, 5.812], [9.619, 1.96, 12.302], [4.202, 2.627, 11.811], [6.728, 1.001, 6.309], [0.624, 3.317, 6.056], [4.622, 10.377, 15.532], [7.986, 3.85, 11.892], [2.036, 0.356, 11.527], [6.477, 1.127, 7.937], [5.916, 9.919, 9.512], [2.62, 5.943, 11.836], [5.792, 8.627, 10.555], [7.563, 9.858, 9.23], [6.797, 8.0, 7.326], [0.627, 3.509, 9.223], [1.538, 8.068, 5.738], [9.853, 0.628, 8.006], [2.889, 5.972, 6.067], [6.051, 10.086, 5.885], [5.619, 5.673, 14.385], [0.987, 1.982, 9.654], [4.785, 4.361, 5.162], [3.333, 9.701, 16.268], [9.704, 3.691, 9.965], [4.6, 2.063, 10.337], [1.986, 0.737, 9.955], [9.567, 6.902, 5.518], [8.023, 0.82, 16.338], [6.739, 7.284, 10.8], [8.91, 2.794, 11.071], [9.976, 4.324, 5.486], [4.895, 9.647, 8.206], [7.15, 6.618, 8.119], [6.222, 2.207, 5.325], [5.844, 6.008, 10.978], [5.121, 4.186, 13.844], [7.487, 4.775, 5.053], [0.604, 3.731, 7.61], [3.409, 4.463, 6.045], [5.507, 8.925, 6.888], [6.265, 3.812, 5.611], [8.192, 0.771, 8.753], [4.192, 0.164, 13.992], [0.049, 7.833, 7.908], [9.702, 9.337, 12.055], [2.859, 7.511, 6.506], [10.442, 5.578, 11.801], [9.984, 9.557, 5.907], [7.74, 7.456, 12.086], [9.77, 0.587, 6.399], [8.829, 3.644, 21.933], [1.836, 8.894, 21.94], [7.08, 10.308, 22.418], [3.58, 1.248, 23.947], [0.059, 10.347, 20.247], [0.964, 4.106, 15.865], [1.829, 0.887, 19.704], [5.331, 2.395, 23.521], [10.291, 2.647, 16.451], [0.433, 2.465, 19.436], [3.585, 8.94, 23.898], [9.886, 7.07, 17.592], [8.982, 9.624, 17.93], [1.833, 6.173, 22.13], [7.082, 6.499, 23.942], [7.284, 5.653, 14.325], [7.081, 5.058, 22.417], [1.832, 3.645, 21.936], [8.164, 2.448, 18.657], [5.334, 3.642, 21.934], [3.581, 10.307, 22.422], [5.575, 1.471, 18.996], [8.831, 8.892, 21.936], [7.852, 9.223, 16.099], [0.083, 6.499, 23.945], [5.33, 0.921, 22.133], [7.082, 1.25, 23.943], [9.084, 5.131, 17.944], [6.556, 2.107, 17.211], [4.864, 6.648, 13.376], [8.83, 2.396, 23.518], [3.583, 3.69, 23.892], [1.224, 8.08, 17.53], [1.834, 7.644, 23.522], [1.832, 0.922, 22.132], [0.081, 1.25, 23.945], [3.583, 6.497, 23.943], [3.675, 4.888, 20.131], [9.967, 8.518, 15.828], [3.417, 10.275, 20.281], [0.082, 10.309, 22.421], [3.582, 5.058, 22.417], [8.845, 4.046, 19.662], [1.324, 0.446, 17.829], [5.343, 10.044, 19.732], [8.886, 5.233, 13.027], [7.252, 10.092, 20.326], [7.987, 7.307, 16.823], [4.979, 1.446, 16.01], [5.332, 7.645, 23.518], [1.832, 2.395, 23.52], [0.081, 8.94, 23.896], [5.123, 3.452, 19.77], [3.132, 2.454, 19.61], [9.492, 7.353, 19.478], [8.831, 0.919, 22.13], [1.801, 4.059, 19.593], [5.33, 8.893, 21.934], [1.336, 9.67, 16.254], [6.997, 4.568, 20.253], [5.332, 6.17, 22.128], [5.308, 5.903, 15.949], [7.079, 8.941, 23.893], [8.002, 9.276, 14.09], [7.082, 3.692, 23.895], [5.803, 3.908, 17.935], [0.079, 3.692, 23.892], [0.081, 5.06, 22.418], [8.832, 7.645, 23.522], [8.832, 6.172, 22.131], [0.106, 4.922, 20.308], [8.995, 9.157, 19.876], [9.63, 7.226, 13.646], [9.029, 2.178, 14.839], [1.769, 4.612, 17.679], [7.226, 5.243, 16.67], [5.898, 9.454, 15.86], [9.847, 4.123, 14.312], [0.416, 6.148, 15.699], [3.499, 8.534, 12.474], [3.705, 7.104, 17.561], [5.37, 8.657, 18.524], [0.361, 0.352, 12.775], [7.43, 3.279, 15.828], [3.386, 1.417, 9.471], [9.741, 1.252, 17.924], [4.434, 4.904, 11.899], [0.306, 0.45, 14.888], [1.56, 8.316, 14.419], [2.332, 3.259, 14.809], [4.051, 2.369, 14.072]]}, "structure_after_r2SCAN": {"cell_angstrom": [10.5, 10.5, 29.0], "elements": "O O O O O O Si O Si Si Si O O O O O Si Si Si O O O O O O Si Si Si O O O Si O O O O Si O O O O Si O O O O Si Si O O Si Si O O Si O O O O O Si Si Si Si O O O Si O O O Si O O Hf O O Hf Hf Hf O O O Hf O O O O Hf O O O Hf O O Hf O O O O Hf O Hf O O Hf O O O O O O Hf Hf Hf O Hf Hf O O O Hf Hf O Hf O O O Hf O Hf O O O O O O O O Hf Hf O O Hf O Yb O Yb O O O Ba Ba O Yb O O Yb Yb O O O Yb", "tags": "0100011001001011101011011001110111101000011011110111000011000001101010102222111211211221221221212221112212222111221111111222111212112121212222111111111111111111111", "positions_angstrom": [[2.609, 7.785, 8.09], [8.262, 1.711, 10.06], [5.663, 5.964, 8.307], [4.306, 8.141, 6.142], [8.296, 1.01, 5.979], [7.748, 7.022, 9.545], [8.769, 8.593, 12.721], [8.242, 5.737, 7.302], [5.286, 4.387, 8.241], [0.345, 7.716, 14.54], [10.488, 8.053, 6.256], [6.395, 3.799, 7.232], [1.541, 4.784, 9.797], [2.153, 3.563, 5.522], [5.222, 3.494, 9.623], [1.55, 9.912, 9.106], [1.237, 5.979, 10.911], [8.825, 5.439, 5.816], [1.295, 8.311, 8.876], [3.838, 4.085, 7.579], [5.573, 0.76, 10.419], [1.198, 7.496, 10.254], [0.274, 1.742, 5.812], [9.745, 1.943, 12.297], [4.202, 2.702, 11.779], [6.728, 1.001, 6.309], [0.624, 3.317, 6.056], [4.76, 10.473, 15.345], [8.053, 3.805, 11.957], [2.052, 0.375, 11.468], [6.477, 1.127, 7.937], [5.927, 9.962, 9.484], [2.539, 6.019, 11.846], [5.772, 8.647, 10.493], [7.573, 9.864, 9.217], [6.797, 8.0, 7.326], [0.634, 3.559, 9.224], [1.538, 8.068, 5.738], [9.853, 0.628, 8.006], [2.889, 5.972, 6.067], [6.051, 10.086, 5.885], [5.615, 5.834, 14.297], [1.02, 2.037, 9.629], [4.785, 4.361, 5.162], [3.441, 9.773, 16.025], [9.711, 3.694, 9.967], [4.612, 2.096, 10.327], [1.998, 0.779, 9.908], [9.567, 6.902, 5.518], [8.117, 1.028, 16.159], [6.714, 7.314, 10.767], [8.976, 2.772, 11.101], [9.976, 4.324, 5.486], [4.895, 9.647, 8.206], [7.15, 6.618, 8.119], [6.222, 2.207, 5.325], [5.848, 6.02, 10.968], [5.142, 4.324, 13.792], [7.487, 4.775, 5.053], [0.604, 3.731, 7.61], [3.409, 4.463, 6.045], [5.507, 8.925, 6.888], [6.265, 3.812, 5.611], [8.234, 0.77, 8.775], [4.297, 0.31, 13.819], [0.049, 7.833, 7.908], [9.724, 9.41, 11.769], [2.859, 7.511, 6.506], [10.337, 5.703, 11.632], [9.984, 9.557, 5.907], [7.698, 7.572, 12.039], [9.77, 0.587, 6.399], [9.004, 3.914, 21.65], [2.011, 9.165, 21.657], [7.254, 10.578, 22.136], [3.754, 1.519, 23.664], [0.228, 10.609, 19.987], [1.066, 4.369, 15.66], [2.008, 1.163, 19.483], [5.506, 2.666, 23.238], [10.398, 2.926, 16.255], [0.61, 2.712, 19.204], [3.759, 9.21, 23.616], [10.016, 7.272, 17.39], [9.207, 9.86, 17.677], [2.007, 6.443, 21.848], [7.257, 6.769, 23.66], [7.277, 5.84, 14.186], [7.256, 5.328, 22.134], [2.006, 3.915, 21.653], [8.338, 2.684, 18.418], [5.509, 3.912, 21.652], [3.755, 10.578, 22.139], [5.745, 1.767, 18.814], [9.006, 9.163, 21.654], [8.01, 9.44, 15.902], [0.257, 6.769, 23.662], [5.504, 1.191, 21.85], [7.256, 1.52, 23.66], [9.257, 5.345, 17.676], [6.712, 2.317, 17.007], [4.8, 6.755, 13.286], [9.005, 2.666, 23.235], [3.757, 3.961, 23.61], [1.354, 8.266, 17.365], [2.008, 7.914, 23.24], [2.006, 1.193, 21.849], [0.255, 1.521, 23.662], [3.758, 6.767, 23.66], [3.825, 5.166, 19.869], [10.108, 8.673, 15.646], [3.599, 10.558, 20.029], [0.256, 10.58, 22.138], [3.756, 5.328, 22.134], [9.017, 4.275, 19.414], [1.525, 0.67, 17.629], [5.522, 10.344, 19.499], [8.851, 5.382, 12.901], [7.435, 10.355, 20.058], [8.119, 7.531, 16.631], [5.112, 1.53, 15.882], [5.507, 7.915, 23.236], [2.006, 2.666, 23.238], [0.255, 9.211, 23.613], [5.273, 3.712, 19.518], [3.3, 2.726, 19.352], [9.583, 7.596, 19.239], [9.006, 1.19, 21.848], [1.956, 4.31, 19.349], [5.504, 9.163, 21.651], [1.449, 9.852, 16.135], [7.187, 4.836, 19.986], [5.507, 6.44, 21.845], [5.374, 6.115, 15.862], [7.253, 9.212, 23.61], [8.218, 9.529, 13.9], [7.256, 3.962, 23.612], [5.962, 4.141, 17.711], [0.253, 3.962, 23.609], [0.256, 5.33, 22.135], [9.007, 7.915, 23.239], [9.007, 6.442, 21.848], [0.268, 5.185, 20.04], [9.167, 9.42, 19.616], [9.65, 7.368, 13.488], [9.153, 2.386, 14.645], [1.883, 4.875, 17.456], [7.344, 5.455, 16.478], [6.065, 9.563, 15.554], [9.907, 4.389, 14.177], [0.723, 6.406, 15.392], [3.588, 8.698, 12.317], [3.835, 7.3, 17.558], [5.54, 9.044, 18.207], [0.449, 0.231, 12.803], [7.537, 3.487, 15.629], [3.411, 1.452, 9.44], [9.935, 1.494, 17.68], [4.356, 4.997, 11.882], [0.339, 0.648, 14.904], [1.475, 8.725, 13.987], [2.404, 3.444, 14.646], [4.123, 2.485, 14.009]]}, "run_times": ["melt and quench of 2 cells with the learned potential PET-MAD, 64 runs (163 atoms): 3,443 to 9,035 s each on 4 vCPUs (AMD EPYC, Intel Xeon).", "r²SCAN relaxation in VASP, 128 runs (163 atoms): 1,469 to 5,126 s each on 16 vCPUs (AMD EPYC, Intel Xeon).", "HSE06 single point in VASP, 4 runs (163 atoms): 1,320 to 2,649 s each on 16 vCPUs (AMD EPYC, Intel Xeon)."]}